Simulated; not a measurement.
{"formula": "C8H22I6N2Pb", "space_group": "P2_1/c", "property": "band gap", "method": {"name": "HSE06, without phonons or spin–orbit coupling, but for the values that name the coupling", "program": "dft", "known_error": "In our tests on ten halides of Tl or Pb, HSE06 without spin–orbit coupling missed the measured gap by 0.3 eV on average, either way."}, "notes": ["The change that spin–orbit coupling makes to the gap is from HSE06 made self-consistent with it.", "HSE06's band edges weren't searched for again with the coupling, so its gap with that may really be narrower.", "In our tests on five halides of Tl or Pb, HSE06's gap with the coupling was 0.4 to 1.0 eV narrower than the measured one.", "Coordinates of k are in the reciprocal axes of the conventional cell."], "caution": "The crystal's structure or ground state is in some doubt; see the notes after the results.", "structure": {"cell": {"a": 15.336, "b": 8.115, "c": 9.062, "beta": 92.04}, "sites": [["N", "4e", 0.1743, 0.0124, 0.4208], ["H", "4e", 0.126, 0.5421, 0.98], ["H", "4e", 0.1564, 0.0114, 0.3102], ["H", "4e", 0.1785, 0.1348, 0.4529], ["H", "4e", 0.2493, 0.6309, 0.1762], ["H", "4e", 0.2505, 0.7007, 0.9132], ["H", "4e", 0.2856, 0.0707, 0.6421], ["H", "4e", 0.3054, 0.514, 0.8723], ["H", "4e", 0.3854, 0.6877, 0.3558], ["H", "4e", 0.3944, 0.7401, 0.0902], ["H", "4e", 0.4035, 0.0266, 0.8303], ["H", "4e", 0.4269, 0.5349, 0.0569], ["Pb", "2a", 0, 0, 0], ["C", "4e", 0.2599, 0.5723, 0.9462], ["C", "4e", 0.2912, 0.5578, 0.1062], ["C", "4e", 0.3864, 0.6123, 0.1259], ["C", "4e", 0.4151, 0.5958, 0.2863], ["I", "4e", 0.039, 0.6777, 0.193], ["I", "4e", 0.2062, 0.0672, 0.0323], ["I", "4e", 0.4459, 0.1302, 0.1754]], "relaxed_in": "r²SCAN+rVV10", "starting_structure": "a measured one from the Crystallography Open Database"}, "values": {"band_gap_eV": 2.8, "gap_type": "direct", "valence_top_at": "zone-boundary point k = (0.5, 0, 0)", "conduction_bottom_at": "zone-boundary point k = (0.5, 0, 0)", "least_direct_gap_eV": 2.8, "band_gap_with_spin_orbit_eV": 2.04, "least_direct_gap_with_spin_orbit_eV": 2.04}, "ground_state": {"method": "r²SCAN+rVV10", "program": "dft", "energy_above_hull_meV_per_atom": 59, "band_gap_eV": 2.48, "band_gap_with_spin_orbit_eV": 1.76, "magnetic_order": "none"}, "notes_on_the_results": {"notes": ["The remaining notes are on the crystal's structure and ground state.", "The ground state's band edges weren't searched for again with spin–orbit coupling, so its gap with that may be too wide."]}, "run_times": {"this_property": ["HSE06 single point with band energies, 2 runs (78 atoms, 4 k-points): 36 s (bands at 1 k-point) and 45 s (bands at 6 k-points) on 32 vCPUs (AMD EPYC).", "HSE06+SOC single point with band energies (78 atoms, 4 k-points, bands at 1 k-point): 2.6 min on 32 vCPUs (AMD EPYC).", "Together these used 2.1 vCPU-hours."]}}